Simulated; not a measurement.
{"material": "amorphous SiO₂/largely crystalline HfO₂ with an oxide layer of 50% Dy and 50% P", "family": "dipole layers between amorphous silica and largely crystalline hafnia", "design": {"dopant": "Dy", "codopant": "P", "share": 50}, "added_cations_1e14_per_cm2": {"Dy": 3.63, "P": 3.63}, "method": "Learned potentials made this structure. NEP89 quenched the two films, and PET-MAD relaxed them, and then, with every mass set to 25 u, melted the middle of the stack at 5000 K, held it at 3200 K for 4.5 ps, cooled it to 1400 K in 9 ps and then to 100 K, and relaxed it. r²SCAN in our DFT code at 500 eV (PAW, Γ point, dipole correction) then relaxed it for up to 12 steps, towards 0.12 eV/Å. Atoms tagged 0 stayed where the potentials put them, and those tagged 2 moved as one body. The undoped stacks' and crystalline oxides' values were calculated beforehand in our DFT code, with the same PAW files. A threshold shift is the vacuum step of a blank, which is the same stack with a layer of HfO₂, less this stack's. The learned potential is poor for open 4f shells, so it melted Y in place of Dy, and only the DFT relaxation tells the two apart. There Dy is trivalent, with its 4f electrons held in the core, so their levels are left out of the gap. In trials with P alone, no chain of bonds joined the silica to the hafnia in 3 of 16 cells. The shift of such a cell is that of two separate faces with the oxide between them, and not of a bonded gate stack.", "check_against_measurements": "This method missed its check: for six elements, differences between mean shifts were 0.32 V off, where 0.25 was allowed and predicting no change gives 0.44. That supports a large change's direction, and not its size. The other quantities are unchecked. Measured with Dy alone, in other stacks: about −0.25 V from a 1 nm cap, of which an unknown share reached the interface (Van Elshocht et al., Journal of Vacuum Science and Technology B 27, 209, 2009). No measured shift was compared for P.", "limits": "There is no silicon channel, gate metal or fixed charge, and the layer was put at the interface by hand. The potentials have no explicit long-range electrostatics. PET-MAD's energies favour large dipoles more than r²SCAN's do, so it probably exaggerates differences between layers. The slab's free faces can set its gap. The melt's height is fixed by an assumed volume for each oxide, which the added thickness mostly repeats.", "note": "This is one small glass. Its step scatters from glass to glass by 0.6 to 1.2 V, depending on the layer, so only the mean of many is a prediction. A state's shares are as our DFT code divides it among the atoms, and another division would give other shares.", "caution": "Some of these results are doubtful; see the notes after them.", "zero_of_the_shifts": "The blank only adds HfO₂ to HfO₂, which should shift nothing, yet its vacuum step lies 0.26 ± 0.05 V from that of the stack with no layer, for an unknown cause. So the zero of these shifts is unsure by about that much, and those from the blank were mostly more negative than the measured ones. This layer's mean shift is negative from the blank and positive from the stack with no layer, so the calculation doesn't show which way it moves a threshold.", "threshold_shift_of_all_cells_V": {"mean": -0.204, "standard_error": 0.08, "cells": 128, "mean_from_the_stack_with_no_layer": 0.061}, "r2SCAN": {"vacuum_step_hafnia_less_silica_eV": -1.346, "slab_gap_eV": 4.082, "highest_filled_state_shares": {"O": 0.95, "Si": 0.0, "Hf": 0.05, "Dy": 0.0, "P": 0.0}, "lowest_empty_state_shares": {"O": 0.42, "Si": 0.0, "Hf": 0.57, "Dy": 0.0, "P": 0.0}, "threshold_shift_V": -0.213, "largest_force_left_eV_per_angstrom": 0.137, "dopants": {"Dy": {"effective_coordination_number": 5.14, "oxygen_bond_angstrom": 2.244, "share_of_its_oxygens_on_Si": 0.21, "share_of_its_oxygens_on_Hf": 0.58}, "P": {"effective_coordination_number": 3.96, "oxygen_bond_angstrom": 1.535, "share_of_its_oxygens_on_Si": 0.25, "share_of_its_oxygens_on_Hf": 0.38}}, "Si_O_Si_bridges": 42, "oxygens_on_one_Si": 13, "O_O_bonds": 0}, "structure_from_the_learned_potentials": {"cell_angstrom": [10.5, 10.5, 30.0], "elements": "O O Si O O O O Si Si O O Si O O O Si O O Si Si Si O O Si O O O Si O O Si Si O O O O O Si Si O O O Si Si O O Si O O Si O O O O O O O O O Si O Si Si O O O O Si Si O O Si O Hf O Hf O Hf Hf O O Hf Hf O O O O Hf O O O O O O O Hf O Hf O Hf O Hf O O Hf O O Hf O O O Hf O Hf O O O O O Hf O O O Hf O O O O Hf Hf O Hf Hf Hf O O O Hf O O O O O Hf Dy O O P Dy O O O O O P P O Dy O O O O O Dy P O O O", "tags": "011101000101001110010010000011001100010010101110111010100001101011110111112211121121222211222112111112122111222222221111121112121221121222211222111111111111111111111111", "positions_angstrom": [[2.293, 9.936, 7.33], [7.824, 0.558, 10.138], [3.499, 6.56, 11.505], [0.194, 3.93, 15.122], [10.026, 10.475, 7.536], [7.48, 6.903, 12.743], [7.614, 9.796, 6.227], [3.198, 8.731, 6.736], [0.568, 2.601, 8.804], [2.385, 4.795, 15.978], [9.346, 1.275, 5.439], [4.485, 1.871, 11.388], [1.461, 1.271, 8.811], [9.196, 4.045, 5.57], [0.208, 8.705, 11.955], [6.272, 6.388, 9.938], [5.702, 8.894, 12.548], [6.15, 9.936, 8.382], [1.002, 10.329, 8.23], [6.911, 3.828, 11.718], [3.392, 6.002, 7.612], [3.493, 7.612, 7.889], [7.154, 4.515, 13.204], [0.441, 7.893, 5.936], [5.853, 1.203, 6.421], [0.282, 7.858, 7.577], [1.754, 5.787, 7.679], [6.083, 5.442, 6.878], [7.099, 7.737, 10.45], [5.214, 0.564, 10.697], [0.398, 6.431, 8.388], [9.341, 2.633, 6.359], [6.875, 5.011, 10.616], [3.54, 2.675, 10.352], [2.081, 8.043, 5.664], [0.166, 2.857, 7.262], [4.703, 9.292, 6.254], [2.961, 4.097, 9.836], [6.062, 10.117, 6.766], [10.09, 9.16, 5.355], [8.16, 4.258, 16.037], [6.029, 2.026, 8.882], [9.529, 4.95, 15.557], [9.2, 10.286, 6.13], [0.968, 9.412, 9.578], [1.429, 3.82, 9.385], [9.783, 9.858, 12.655], [9.614, 5.577, 7.792], [9.843, 0.754, 11.798], [10.029, 5.331, 18.261], [9.754, 2.378, 9.699], [6.267, 6.156, 8.321], [3.772, 6.562, 13.071], [4.55, 5.86, 6.411], [3.824, 1.14, 12.664], [10.116, 6.56, 5.424], [7.469, 5.895, 6.105], [5.995, 3.833, 6.882], [8.076, 2.392, 7.339], [6.325, 0.572, 9.532], [2.522, 7.803, 11.088], [9.087, 5.544, 6.215], [8.897, 1.597, 10.8], [3.85, 4.76, 8.582], [8.249, 9.323, 12.467], [2.838, 5.145, 11.047], [4.818, 6.669, 10.558], [1.026, 8.214, 10.645], [6.465, 2.39, 7.364], [8.118, 2.788, 11.573], [0.397, 6.838, 9.944], [7.088, 8.314, 11.994], [4.794, 8.446, 19.791], [8.384, 0.577, 20.374], [4.578, 0.397, 22.636], [8.07, 1.659, 24.215], [6.492, 10.077, 20.752], [1.05, 10.264, 20.393], [3.255, 5.581, 17.977], [6.316, 2.81, 24.644], [3.605, 3.711, 18.529], [6.541, 5.641, 17.014], [9.816, 4.245, 23.113], [7.557, 2.256, 19.481], [4.577, 5.647, 22.63], [9.823, 0.368, 24.589], [1.066, 0.402, 22.631], [4.572, 6.906, 24.212], [10.345, 1.33, 19.9], [6.974, 7.228, 20.435], [9.825, 8.06, 24.642], [8.073, 8.375, 22.829], [4.575, 8.374, 22.823], [4.936, 1.865, 20.228], [9.862, 4.537, 21.06], [4.571, 1.659, 24.215], [5.261, 10.011, 17.794], [4.93, 6.631, 20.636], [4.6, 5.999, 16.508], [8.203, 5.589, 20.501], [2.176, 2.674, 14.423], [1.067, 1.66, 24.214], [3.008, 6.518, 19.96], [1.067, 3.126, 22.822], [1.069, 6.91, 24.209], [2.808, 9.483, 21.133], [9.077, 1.396, 16.703], [8.254, 2.845, 17.659], [6.326, 0.369, 24.587], [4.57, 3.121, 22.82], [2.819, 5.617, 24.574], [9.823, 9.497, 23.116], [8.066, 5.652, 22.632], [2.818, 4.24, 23.11], [8.067, 3.126, 22.824], [1.061, 5.65, 22.629], [4.898, 8.72, 15.531], [2.302, 4.139, 20.929], [7.077, 7.521, 17.478], [6.675, 8.698, 19.006], [5.231, 5.676, 18.893], [2.82, 8.057, 24.64], [2.567, 0.884, 19.55], [5.511, 3.445, 19.348], [6.259, 3.533, 17.499], [6.32, 5.617, 24.588], [9.926, 6.447, 19.505], [6.32, 8.059, 24.645], [4.447, 10.02, 13.625], [6.326, 9.492, 23.118], [8.078, 0.402, 22.633], [4.344, 0.027, 20.323], [1.228, 5.727, 20.585], [6.318, 4.244, 23.114], [6.339, 4.601, 20.929], [9.818, 2.811, 24.642], [2.82, 0.368, 24.582], [8.072, 6.907, 24.216], [2.819, 2.809, 24.64], [10.0, 5.935, 16.74], [2.731, 9.295, 14.03], [1.072, 8.377, 22.818], [9.816, 5.618, 24.584], [2.823, 9.493, 23.115], [1.543, 2.759, 19.042], [9.075, 5.802, 14.211], [10.179, 10.178, 14.196], [1.394, 8.714, 17.425], [8.811, 9.879, 16.408], [9.722, 9.588, 21.044], [2.1, 9.961, 16.878], [6.698, 6.211, 14.992], [1.547, 2.486, 16.749], [5.558, 2.993, 11.874], [1.668, 3.493, 15.589], [7.56, 5.859, 13.827], [1.252, 5.156, 18.568], [1.674, 0.527, 15.054], [1.182, 8.84, 18.944], [8.094, 5.125, 18.523], [2.285, 7.46, 17.112], [4.451, 0.572, 15.485], [9.996, 3.668, 18.222], [3.404, 7.135, 15.06], [5.337, 10.034, 16.259], [8.205, 9.965, 18.681], [6.772, 10.28, 15.799], [0.046, 8.601, 16.722]]}, "structure_after_r2SCAN": {"cell_angstrom": [10.5, 10.5, 30.0], "elements": "O O Si O O O O Si Si O O Si O O O Si O O Si Si Si O O Si O O O Si O O Si Si O O O O O Si Si O O O Si Si O O Si O O Si O O O O O O O O O Si O Si Si O O O O Si Si O O Si O Hf O Hf O Hf Hf O O Hf Hf O O O O Hf O O O O O O O Hf O Hf O Hf O Hf O O Hf O O Hf O O O Hf O Hf O O O O O Hf O O O Hf O O O O Hf Hf O Hf Hf Hf O O O Hf O O O O O Hf Dy O O P Dy O O O O O P P O Dy O O O O O Dy P O O O", "tags": "011101000101001110010010000011001100010010101110111010100001101011110111112211121121222211222112111112122111222222221111121112121221121222211222111111111111111111111111", "positions_angstrom": [[2.293, 9.936, 7.33], [7.848, 0.565, 10.09], [3.474, 6.521, 11.472], [0.073, 3.487, 15.14], [10.026, 10.475, 7.536], [7.602, 6.912, 12.876], [7.614, 9.796, 6.227], [3.198, 8.731, 6.736], [0.568, 2.601, 8.804], [2.277, 4.202, 16.013], [9.346, 1.275, 5.439], [4.438, 1.784, 11.35], [1.461, 1.271, 8.811], [9.196, 4.045, 5.57], [0.151, 8.672, 11.918], [6.228, 6.318, 9.934], [5.637, 8.756, 12.508], [6.15, 9.936, 8.382], [1.002, 10.329, 8.23], [6.831, 3.746, 11.688], [3.392, 6.002, 7.612], [3.493, 7.612, 7.889], [7.007, 4.501, 13.135], [0.441, 7.893, 5.936], [5.853, 1.203, 6.421], [0.282, 7.858, 7.577], [1.754, 5.787, 7.679], [6.083, 5.442, 6.878], [7.104, 7.589, 10.494], [5.217, 0.509, 10.662], [0.398, 6.431, 8.388], [9.341, 2.633, 6.359], [6.758, 4.897, 10.562], [3.536, 2.636, 10.309], [2.081, 8.043, 5.664], [0.166, 2.857, 7.262], [4.703, 9.292, 6.254], [2.962, 4.067, 9.815], [6.062, 10.117, 6.766], [10.09, 9.16, 5.355], [8.041, 3.872, 15.961], [6.029, 2.026, 8.882], [9.428, 4.553, 15.518], [9.2, 10.286, 6.13], [0.982, 9.4, 9.568], [1.434, 3.82, 9.354], [9.689, 9.8, 12.612], [9.614, 5.577, 7.792], [9.817, 0.733, 11.82], [9.883, 4.902, 18.219], [9.774, 2.383, 9.727], [6.267, 6.156, 8.321], [3.781, 6.464, 13.026], [4.55, 5.86, 6.411], [3.738, 1.007, 12.569], [10.116, 6.56, 5.424], [7.469, 5.895, 6.105], [5.995, 3.833, 6.882], [8.076, 2.392, 7.339], [6.341, 0.57, 9.522], [2.497, 7.778, 11.1], [9.087, 5.544, 6.215], [8.898, 1.587, 10.806], [3.85, 4.76, 8.582], [8.162, 9.325, 12.31], [2.813, 5.105, 11.029], [4.765, 6.651, 10.498], [1.006, 8.2, 10.636], [6.465, 2.39, 7.364], [8.083, 2.762, 11.568], [0.386, 6.823, 9.94], [7.053, 8.218, 12.006], [4.621, 8.034, 19.668], [8.233, 0.143, 20.328], [4.403, -0.098, 22.56], [7.895, 1.164, 24.139], [6.342, 9.6, 20.709], [0.887, 9.82, 20.353], [3.112, 5.08, 17.863], [6.141, 2.315, 24.568], [3.451, 3.238, 18.495], [6.408, 5.22, 16.939], [9.641, 3.75, 23.037], [7.432, 1.799, 19.388], [4.403, 5.152, 22.555], [9.648, -0.127, 24.513], [0.892, -0.093, 22.556], [4.397, 6.411, 24.136], [10.177, 0.895, 19.895], [6.78, 6.762, 20.376], [9.651, 7.565, 24.566], [7.899, 7.88, 22.753], [4.4, 7.879, 22.748], [4.843, 1.366, 20.124], [9.686, 4.064, 20.983], [4.396, 1.164, 24.139], [5.425, 9.601, 17.591], [4.748, 6.199, 20.542], [4.472, 5.569, 16.393], [8.018, 5.127, 20.44], [1.973, 2.08, 14.478], [0.893, 1.164, 24.138], [2.842, 6.072, 19.913], [0.892, 2.631, 22.746], [0.894, 6.415, 24.133], [2.617, 8.964, 21.061], [8.972, 0.95, 16.714], [8.112, 2.43, 17.587], [6.152, -0.126, 24.511], [4.395, 2.626, 22.744], [2.645, 5.122, 24.498], [9.648, 9.002, 23.04], [7.891, 5.157, 22.556], [2.644, 3.745, 23.034], [7.893, 2.63, 22.748], [0.887, 5.155, 22.553], [4.894, 8.36, 15.379], [2.133, 3.683, 20.868], [6.997, 7.048, 17.502], [6.53, 8.276, 18.945], [5.061, 5.228, 18.809], [2.645, 7.562, 24.564], [2.406, 0.472, 19.602], [5.352, 2.973, 19.252], [6.118, 3.115, 17.412], [6.146, 5.122, 24.512], [9.771, 6.007, 19.469], [6.145, 7.564, 24.57], [4.318, 9.878, 13.516], [6.151, 8.997, 23.042], [7.903, -0.094, 22.558], [4.18, -0.434, 20.335], [1.076, 5.294, 20.524], [6.144, 3.749, 23.039], [6.178, 4.108, 20.845], [9.643, 2.316, 24.566], [2.645, -0.127, 24.506], [7.897, 6.412, 24.14], [2.644, 2.314, 24.564], [9.872, 5.558, 16.71], [2.65, 9.099, 14.053], [0.898, 7.882, 22.742], [9.642, 5.123, 24.508], [2.648, 8.998, 23.039], [1.365, 2.333, 19.067], [9.066, 5.463, 14.18], [10.005, 9.956, 14.182], [1.532, 8.388, 17.36], [8.79, 9.422, 16.503], [9.566, 9.118, 20.979], [2.492, 9.509, 16.988], [6.746, 6.043, 15.038], [1.34, 1.955, 16.799], [5.507, 2.881, 11.887], [1.503, 2.942, 15.624], [7.566, 5.743, 13.83], [1.106, 4.717, 18.522], [1.413, -0.009, 15.235], [0.988, 8.472, 18.79], [7.955, 4.667, 18.461], [2.187, 7.005, 17.077], [4.698, 0.26, 15.35], [9.852, 3.243, 18.154], [3.378, 6.923, 15.025], [5.49, 9.616, 16.061], [8.123, 9.491, 18.669], [6.916, 9.699, 15.543], [0.354, 8.596, 16.37]]}, "notes_on_the_results": {"known_limit": "Where our DFT code holds a lanthanide's 4f shell in the core, it uses pslibrary's PAW files with an added f projector. That projector was set by agreement with VASP, so a repeat in VASP isn't wholly independent. "}, "run_times": ["melt and quench of 2 cells with the learned potential PET-MAD, 64 runs (168 atoms): 2,572 to 6,268 s each on 4 vCPUs (AMD EPYC, Intel Xeon).", "r²SCAN relaxation in our DFT code, 128 runs (168 atoms): 143 to 1,090 s each on 16 vCPUs (AMD EPYC, Intel Xeon).", "HSE06 single point in our DFT code, 4 runs (168 atoms): 658 to 1,428 s each on 16 vCPUs (AMD EPYC, Intel Xeon)."]}